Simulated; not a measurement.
{"formula": "TmCuS2", "space_group": "Pnma", "property": "relaxed structure and formation energy", "method": {"name": "r²SCAN", "program": "our DFT code", "known_error": "On compounds of trivalent lanthanides with 4f in the core in our tests, it missed measured volumes by 1.5% and five formation enthalpies by 0.1 eV per atom on average. Its competing phases and elements may have used any of our builds. Put on one zero, their energies agreed within 0.13 meV per atom in nine of ten, but about one magnetic run in fifty ended in another state."}, "notes": ["The hull is built from a list of measured and predicted phases of these elements, in the same method. Most of those were relaxed by a learned potential and then loosely by DFT, which in a few left the potential's cell as it was.", "A label such as S1 counts that element's sites, in the structure's order.", "Tm is calculated as trivalent, with its 4f electrons held in the core, so their moment and levels are left out. Its PAW file is pslibrary's, regenerated with an added f projector that was set by agreement with VASP.", "Holding 4f in the core leaves false steps in formation energy from one lanthanide to the next. The energy above the hull mostly cancels these steps. A frozen 4f shell overstates the lanthanides' contraction. In our r²SCAN tests against measured cells, insulators' volumes were typically 2% too large with Pr or Nd and 1 to 2% too small with Dy to Tm, against 0.5% too large with Y, La or Lu. Tm's empty 4f level may really lie below the conduction band, and narrow the gap.", "r²SCAN puts Cu's and Ag's filled d levels too high, so such a compound's gap is typically 0.6 to 1.1 eV too narrow, and can close."], "structure": {"cell": {"a": 13.21, "b": 3.896, "c": 6.201}, "sites": [["Tm", "4c", 0.1342, 0.25, 0.0001], ["Cu", "4c", 0.455, 0.25, 0.8798], ["S", "4c", 0.2948, 0.25, 0.7391], ["S", "4c", 0.4602, 0.25, 0.2575]], "relaxed_in": "r²SCAN", "before_relaxation": {"source": "a calculated one from the Materials Project", "space_group": "P2_12_12_1", "cell": {"a": 3.966, "b": 6.261, "c": 13.312}, "sites": [["Tm", "4a", 0.2175, 0.247, 0.1339], ["Cu", "4a", 0.2051, 0.1508, 0.4441], ["S", "4a", 0.2214, 0.0168, 0.7932], ["S", "4a", 0.2207, 0.4864, 0.9604]]}}, "values": {"formation_energy_eV_per_atom": -1.611, "energy_above_hull_meV_per_atom": 0, "band_gap_eV": 1.94, "gap_is_direct": false, "least_direct_gap_eV": 2.02, "density_g_per_cm3": 6.17, "volume_Å3_per_atom": 19.95, "magnetic_order_without_4f_moments": "none", "dimensions_of_bonding": 3, "is_polar": false, "nearest_neighbours_Å": {"Cu–S": 2.29, "Tm–S": 2.62}, "neighbours": {"Tm": "6 S at 2.62 to 2.76 Å and 3 Cu (2 at 3.28 and 1 at 3.34 Å) [TmS₆ octahedron, angles 85 to 96°]", "Cu": "4 S (1 at 2.29, 1 at 2.34 and 2 at 2.40 Å), 2 Cu at 2.73 Å and 3 Tm (2 at 3.28 and 1 at 3.34 Å) [CuS₄ tetrahedron, angles 107 to 114°]", "S1": "1 Cu at 2.29 Å and 3 Tm (2 at 2.62 and 1 at 2.67 Å)", "S2": "3 Cu (1 at 2.34 and 2 at 2.40 Å) and 3 Tm (1 at 2.75 and 2 at 2.76 Å)"}, "shortest_distances_of_other_pairs_Å": {"Tm–Tm": 3.9}, "lowest_mixture_of_other_formulas": [{"formula": "TmCu3S3", "space_group": "R-3", "share_of_atoms": 0.583, "formation_energy_eV_per_atom": -1.015, "structure_is_from": "the Materials Project"}, {"formula": "Tm2S3", "space_group": "Ia-3", "share_of_atoms": 0.417, "formation_energy_eV_per_atom": -2.407, "structure_is_from": "the Materials Project"}], "energy_above_that_mixture_meV_per_atom": -16}, "measured": ["Measured at an unlisted temperature: a = 13.257 Å, b = 3.938 Å and c = 6.253 Å (Zeitschrift für Naturforschung B 62, 15, 2007; COD 7221519). The relaxed volume is 2.2% smaller. In the measured cell, the relaxed fractional coordinates put every atom within 0.15 Å of its measured place.", "Measured: volume 20.40 Å³/atom (diffraction)."], "notes_on_the_results": {"notes": ["DFT reaches this structure both by itself and after a learned potential has taken the relaxation's first steps. No distortion of lower symmetry was looked for, except any that an order of spins or orbitals brings, so the crystal may be unstable against one.", "The crystal's relaxation began in space group P2_12_12_1 with 16 atoms in the primitive cell, and ended within 0.03 Å of the higher symmetry of space group Pnma.", "Through its 6 S, Tm shares edges with 4 Tm and 3 Cu, and corners with 4 Tm (Tm–S–Tm 129°) and 6 Cu. Through its 4 S, Cu shares edges with 3 Tm and 2 Cu, and corners with 6 Tm and 2 Cu (Cu–S–Cu 108°).", "The formation energy is relative to hcp Tm (taken without spin, though weak 5d moments would lower that metal by about 25 meV per atom in r²SCAN with 4f frozen), fcc Cu and orthorhombic S₈.", "Another structure of this formula, one built by analogy with a form of LuCuS₂, in space group P3m1, lies 1 meV per atom below the crystal, which counts as a tie, and its volume is about 2% smaller.", "The relaxed crystal is itself among the listed phases, one from the Materials Project, and the Materials Project or the COD lists a sample in its space group.", "No moments survive from a start with parallel spins.", "The band gap is indirect, from Γ to a point near k = (0, 0, 0.3). The least direct gap lies at Γ. Here k is in the reciprocal axes of the conventional cell."]}, "run_times": {"relaxation_and_ground_state": ["The learned potential PET-OMat, first guess at the structure, which DFT may not use (16 atoms): 8 s on 4 vCPUs (Intel Xeon).", "Our DFT code, r²SCAN single point, 3 runs (16 atoms): from 22 s (112 k-points) to 29 s (30 k-points, spin-polarised) on 4 vCPUs (AMD EPYC), summing to 80 s.", "Our DFT code, r²SCAN relaxation, 3 runs (16 atoms): from 38 s (30 k-points, 5 steps) to 44 s (30 k-points, 6 steps) on 4 vCPUs (AMD EPYC), summing to 2.1 min.", "Our DFT code, r²SCAN single point with band energies (16 atoms, 30 k-points, bands at 57 k-points): 11 s on 16 vCPUs (AMD EPYC).", "Our DFT code, r²SCAN single point with band energies (16 atoms, 30 k-points, bands at 17 k-points): 16 s on 4 vCPUs (AMD EPYC).", "Together these used 18 vCPU-minutes."]}}